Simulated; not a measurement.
{"formula": "K3Tl3AgBr8", "space_group": "C2/m", "property": "magnetic ordering temperature, exchange couplings and magnons", "method": {"name": "r²SCAN+rVV10 fit to collinear orders' energies, with a classical Monte Carlo", "program": "The DFT code and UppASD 6.0.2", "known_error": "Our tests had too few crystals with such spins to give its error."}, "notes": ["These values belong to the calculated collinear order, which may well not be the real one, and another order would have others.", "The couplings are from the energies of collinear orders, with the relaxed crystal held. 10 runs were made, in cells of up to 30 atoms. The k-meshes have 24 points.", "The Curie–Weiss temperature is much rougher than an ordering temperature, and can have the wrong sign where couplings compete.", "A coupling's neighbours are the number of such pairs that an atom of its first site has, on average.", "With the same couplings, quantum spins S would have mean-field and Curie–Weiss temperatures (S + 1)/S times as large as these classical ones.", "The values leave out spin–orbit coupling.", "The remaining notes are on the crystal's structure and ground state.", "Without a U, the gap in r²SCAN+rVV10 of a compound with moments on an open d shell can be several times too narrow.", "r²SCAN+rVV10 can choose the wrong magnetic order, or give one to a crystal that really has none."], "caution": "Some of these results are doubtful; see the notes after them.", "structure": {"cell": {"a": 15.801, "b": 9.124, "c": 9.301, "beta": 124.86}, "sites": [["K", "2a", 0, 0, 0], ["K", "4e", 0.25, 0.25, 0], ["Tl", "2d", 0, 0.5, 0.5], ["Tl", "4f", 0.25, 0.25, 0.5], ["Ag", "2b", 0, 0.5, 0], ["Br", "4i", 0.2472, 0, 0.242], ["Br", "4i", 0.2993, 0, 0.8022], ["Br", "8j", 0.0016, 0.2765, 0.7805]], "relaxed_in": "r²SCAN+rVV10", "starting_structure": "a calculated one from the Alexandria database"}, "values": {"neel_temperature_K": 4.9, "mean_field_temperature_K": 7.1, "curie_weiss_temperature_K": -10, "model_keeps_the_order": true, "magnon_bandwidth_meV": 4.5, "mean_spins_with_what_they_induce_μB": {"Ag": 1.0}, "chief_couplings": [{"pair": "Ag–Ag", "distance_Å": 9.12, "neighbours": 2, "spins": "parallel", "J_meV": -0.2}, {"pair": "Ag–Ag", "distance_Å": 9.12, "neighbours": 4, "spins": "opposed", "J_meV": -0.15}, {"pair": "Ag–Ag", "distance_Å": 9.26, "neighbours": 4, "spins": "opposed", "J_meV": -0.41}]}, "ground_state": {"method": "r²SCAN+rVV10", "program": "dft", "energy_above_hull_meV_per_atom": 80, "magnetic_order": "antiferromagnetic"}, "notes_on_the_results": {"notes": ["They are fitted to E = −Σ J e·e over pairs of unit vectors, so a positive J favours parallel spins. There are 4 couplings, out to 9.3 Å, which take in those of longer bonds. Of the couplings, 1 is too small to tell from none, and taken as none. The fit misses the energies by 0.13 meV per spin, where those energies span 2.4 meV per spin. So large a misfit could hide weak couplings that matter, so the results are rough. Divalent silver is like divalent copper, for which KCuF₃ came out over four times too warm, and it has hardly been tested here.", "All of one atom's couplings add up to: Ag +1.85 meV. In such a sum each counts as positive where it favours this order. In the model, parallel spins lie 2.3 meV per spin above this order, with the structure held.", "In the model this order is stable against every small turn, so no spiral, canting or other order lies lower.", "The order's stiffness depends on distant couplings, which stand in for all longer ones, so the Monte Carlo's figure is rough.", "The magnons are from linear spin-wave theory without anisotropy, and long waves travel at 4.8 km/s in the fastest direction and 1.7 in the slowest. But the long waves depend too much on distant couplings for that to be given as a value.", "The remaining notes are on the crystal's structure and ground state.", "The ground state's band edges weren't searched for again with spin–orbit coupling, so its gap with that may be too wide."]}, "run_times": {"this_property": ["r²SCAN+rVV10 single point, 10 runs (30 atoms, 24 k-points, spin-polarised): 21 to 42 s each on 16 vCPUs (Intel Xeon), summing to 5.3 min.", "UppASD, classical Heisenberg Monte Carlo temperature scan with the model's ground state and spin waves (2 spins and 10 couplings per cell, supercells of some thousands of spins): 22 s on 16 vCPUs (AMD EPYC).", "Together these used 91 vCPU-minutes."]}}